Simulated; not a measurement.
{"material": "amorphous SiO₂/largely crystalline HfO₂ with an oxide layer of 50% Ac and 50% Ce, at 3.6×10¹⁴ cations/cm²", "family": "thinner and thicker dipole layers between amorphous silica and largely crystalline hafnia", "design": {"dopant": "Ce", "codopant": "Ac", "share": 50, "cations": 4}, "added_cations_1e14_per_cm2": {"Ac": 1.81, "Ce": 1.81}, "method": "Learned potentials made this structure. NEP89 quenched the two films, and PET-MAD relaxed them, and then, with every mass set to 25 u, melted the middle of the stack at 5000 K, held it at 3200 K for 4.5 ps, cooled it to 1400 K in 9 ps and then to 100 K, and relaxed it. r²SCAN at 500 eV (PAW, Γ point, dipole correction) then relaxed it for up to 12 steps, towards 0.12 eV/Å. Atoms tagged 0 stayed where the potentials put them, and those tagged 2 moved as one body. The undoped stacks' and crystalline oxides' values were calculated beforehand in the DFT code, with the same PAW files. A threshold shift is the vacuum step of a blank, which is the same stack with a layer of HfO₂, less this stack's. The blank's layer has as many cations as this one. What HSE06 adds to the blank is taken from a blank with eight. No cell was tested for whether bonds still join the silica to the hafnia.", "check_against_measurements": "At this dose the method failed its check. With La, Al and Y, mean shifts from the blank were 0.165 V off, where predicting no shift gives 0.166, though the three came out in the measured order. From the stack with no layer, which wasn't the check's zero, they were 0.05 V off. The measured values were interpolated or scaled from other doses, and the other elements and quantities are unchecked at this one. No measured shift was compared for Ac. No measured shift was compared for Ce.", "limits": "There is no silicon channel, gate metal or fixed charge, and the layer was put at the interface by hand. The potentials have no explicit long-range electrostatics. PET-MAD's energies favour large dipoles more than r²SCAN's do, so it probably exaggerates differences between layers. The slab's free faces can set its gap. The melt's height is fixed by an assumed volume for each oxide, which the added thickness mostly repeats.", "note": "This is one small glass. Its step scatters from glass to glass by 0.6 to 1.2 V, depending on the layer, so only the mean of many is a prediction. A state's shares are as the DFT code divides it among the atoms, and another division would give other shares.", "zero_of_the_shifts": "The blank only adds HfO₂ to HfO₂, which should shift nothing, yet its vacuum step lies 0.21 ± 0.05 V from that of the stack with no layer, for an unknown cause. So the zero of these shifts is unsure by about that much, and those from the blank were mostly more negative than the measured ones.", "threshold_shift_of_all_cells_V": {"mean": -0.385, "standard_error": 0.079, "cells": 124, "mean_from_the_stack_with_no_layer": -0.179}, "r2SCAN": {"vacuum_step_hafnia_less_silica_eV": -2.141, "slab_gap_eV": 1.018, "highest_filled_state_shares": {"O": 0.95, "Si": 0.03, "Hf": 0.02, "Ac": 0.0, "Ce": 0.0}, "lowest_empty_state_shares": {"O": 0.05, "Si": 0.0, "Hf": 0.0, "Ac": 0.0, "Ce": 0.95}, "threshold_shift_V": 1.478, "largest_force_left_eV_per_angstrom": 0.047, "dopants": {"Ac": {"effective_coordination_number": 6.17, "oxygen_bond_angstrom": 2.536, "share_of_its_oxygens_on_Si": 0.06, "share_of_its_oxygens_on_Hf": 0.88}, "Ce": {"effective_coordination_number": 4.37, "oxygen_bond_angstrom": 2.187, "share_of_its_oxygens_on_Si": 0.44, "share_of_its_oxygens_on_Hf": 0.56}}, "Si_O_Si_bridges": 42, "oxygens_on_one_Si": 12, "O_O_bonds": 0}, "structure_from_the_learned_potentials": {"cell_angstrom": [10.5, 10.5, 28.0], "elements": "O O O O O O O O O Si O O Si Si O Si Si Si O O O O O O O Si O O O O O Si O O O O O O O O O O Si Si Si O Si O O O Si O O O Si Si O O Si Si Si O Si O Si Si O O Si O Si Si O Hf O O Hf Hf Hf O O Hf Hf O O O O Hf O O O O Hf Hf Hf Hf Hf O O O O Hf Hf O O O Hf O Hf O O O Hf Hf O O Hf O O Hf O Hf O O O Hf Hf O O O O O O Hf O O O O O O O O O O O O O O O Ac Ce Ac O O Ce", "tags": "01101110110101000101001000100111001000011100110111111101000100000100111121112212122111121122111111222112222212221121222222121221111122122212111111111111111", "positions_angstrom": [[2.528, 2.356, 7.745], [10.376, 9.952, 15.48], [9.444, 0.302, 10.579], [9.384, 2.866, 5.472], [2.344, 2.451, 12.428], [3.463, 1.061, 15.143], [9.047, 2.746, 11.326], [5.701, 1.542, 8.13], [3.984, 2.053, 10.23], [1.619, 7.731, 9.938], [9.777, 0.232, 5.742], [0.724, 6.556, 10.525], [1.121, 2.605, 8.519], [9.383, 1.226, 11.867], [4.651, 5.591, 5.203], [5.046, 5.304, 8.357], [5.757, 1.38, 6.518], [9.769, 9.463, 9.755], [10.267, 6.33, 7.558], [6.8, 3.838, 12.489], [6.161, 8.542, 7.86], [0.676, 4.146, 8.363], [5.553, 2.835, 15.572], [8.3, 8.687, 6.191], [2.06, 7.514, 8.343], [2.782, 2.344, 6.127], [2.682, 0.128, 11.477], [6.246, 7.569, 5.417], [6.214, 5.723, 7.325], [8.958, 8.247, 10.43], [0.832, 9.143, 9.894], [10.217, 5.468, 11.194], [2.756, 3.814, 5.439], [6.211, 10.37, 6.043], [6.561, 2.066, 10.506], [10.495, 1.789, 7.678], [9.468, 9.701, 8.197], [2.093, 6.323, 6.034], [4.251, 1.66, 5.904], [2.742, 7.941, 11.096], [1.362, 2.025, 10.013], [4.201, 9.319, 9.636], [6.706, 8.83, 6.363], [8.045, 3.649, 6.059], [5.038, 1.312, 15.386], [7.358, 9.267, 15.53], [3.29, 5.213, 6.021], [6.466, 8.827, 10.319], [0.741, 4.323, 11.734], [4.889, 6.703, 9.237], [2.616, 1.707, 11.008], [5.428, 4.012, 9.228], [7.85, 1.229, 12.622], [9.288, 5.851, 12.446], [1.117, 7.121, 7.072], [7.438, 2.608, 11.729], [1.428, 1.684, 5.478], [7.371, 4.934, 5.231], [9.78, 4.975, 8.324], [1.634, 3.854, 12.999], [6.162, 5.963, 5.72], [6.855, 2.518, 6.082], [9.676, 9.382, 6.626], [8.59, 4.231, 7.499], [10.389, 1.69, 6.046], [5.408, 8.27, 9.243], [3.717, 4.89, 7.551], [0.492, 8.458, 6.381], [3.638, 9.298, 11.182], [9.307, 5.102, 9.862], [5.376, 2.408, 9.474], [7.552, 8.078, 11.232], [3.553, 9.062, 22.797], [3.779, 9.314, 17.261], [0.136, 0.24, 19.086], [0.708, 3.485, 14.324], [1.804, 2.661, 22.367], [1.804, 7.91, 22.365], [10.474, 3.876, 16.103], [7.056, 6.621, 22.734], [2.085, 8.532, 14.25], [3.553, 5.246, 21.267], [5.304, 7.909, 22.366], [1.892, 10.204, 17.199], [8.869, 4.804, 17.3], [6.881, 0.319, 19.126], [7.059, 5.757, 19.119], [0.058, 10.496, 21.266], [8.696, 2.6, 15.898], [0.074, 5.266, 19.212], [0.052, 3.812, 22.791], [5.303, 9.376, 20.978], [1.948, 1.324, 18.561], [5.218, 1.714, 18.708], [5.195, 6.429, 18.528], [7.354, 5.664, 13.031], [6.908, 4.142, 16.3], [6.599, 3.02, 18.153], [0.055, 6.622, 22.733], [3.555, 1.372, 22.74], [1.805, 4.125, 20.975], [5.952, 8.914, 13.929], [7.055, 9.536, 17.502], [8.806, 9.38, 20.974], [1.806, 1.399, 20.785], [8.807, 6.651, 20.779], [8.804, 2.659, 22.36], [0.055, 9.063, 22.791], [10.362, 9.488, 17.46], [7.051, 3.81, 22.786], [5.301, 1.397, 20.779], [7.055, 1.37, 22.73], [8.959, 6.373, 18.608], [1.757, 6.17, 18.391], [5.304, 6.648, 20.782], [4.517, 8.813, 15.508], [5.302, 2.66, 22.36], [8.803, 4.128, 20.972], [8.81, 1.4, 20.778], [0.054, 5.245, 21.265], [1.807, 6.647, 20.782], [7.054, 10.494, 21.264], [0.357, 7.633, 18.138], [3.554, 3.813, 22.793], [4.594, 9.217, 12.468], [7.053, 5.245, 21.265], [3.554, 10.495, 21.271], [0.644, 2.545, 17.456], [10.315, 0.81, 13.105], [5.51, 5.561, 16.78], [3.551, 5.442, 19.153], [3.174, 7.422, 17.505], [1.807, 9.374, 20.973], [8.805, 7.912, 22.362], [8.703, 0.256, 17.22], [3.554, 6.62, 22.737], [0.054, 1.371, 22.737], [5.302, 4.127, 20.971], [1.355, 5.272, 16.665], [7.055, 9.061, 22.79], [5.308, 0.532, 16.947], [7.597, 8.734, 12.729], [5.788, 6.857, 13.893], [7.823, 5.084, 14.893], [5.482, 8.407, 18.176], [7.023, 6.576, 11.294], [6.013, 0.539, 14.372], [3.466, 2.578, 18.44], [8.47, 8.223, 17.953], [3.56, 6.485, 14.872], [1.814, 10.404, 14.16], [8.838, 2.272, 18.557], [2.731, 4.913, 13.454], [3.639, 0.07, 19.08], [8.557, 0.579, 14.858]]}, "structure_after_r2SCAN": {"cell_angstrom": [10.5, 10.5, 28.0], "elements": "O O O O O O O O O Si O O Si Si O Si Si Si O O O O O O O Si O O O O O Si O O O O O O O O O O Si Si Si O Si O O O Si O O O Si Si O O Si Si Si O Si O Si Si O O Si O Si Si O Hf O O Hf Hf Hf O O Hf Hf O O O O Hf O O O O Hf Hf Hf Hf Hf O O O O Hf Hf O O O Hf O Hf O O O Hf Hf O O Hf O O Hf O Hf O O O Hf Hf O O O O O O Hf O O O O O O O O O O O O O O O Ac Ce Ac O O Ce", "tags": "01101110110101000101001000100111001000011100110111111101000100000100111121112212122111121122111111222112222212221121222222121221111122122212111111111111111", "positions_angstrom": [[2.528, 2.356, 7.745], [10.511, 9.818, 15.321], [9.468, 0.28, 10.539], [9.384, 2.866, 5.472], [2.394, 2.368, 12.386], [3.579, 0.946, 15.033], [9.111, 2.732, 11.272], [5.701, 1.542, 8.13], [4.023, 2.021, 10.219], [1.643, 7.714, 9.927], [9.777, 0.232, 5.742], [0.767, 6.537, 10.519], [1.121, 2.605, 8.519], [9.464, 1.219, 11.809], [4.651, 5.591, 5.203], [5.046, 5.304, 8.357], [5.757, 1.38, 6.518], [9.802, 9.442, 9.732], [10.267, 6.33, 7.558], [6.875, 3.795, 12.468], [6.161, 8.542, 7.86], [0.676, 4.146, 8.363], [5.689, 2.688, 15.48], [8.3, 8.687, 6.191], [2.06, 7.514, 8.343], [2.782, 2.344, 6.127], [2.698, 0.08, 11.423], [6.246, 7.569, 5.417], [6.214, 5.723, 7.325], [8.996, 8.202, 10.355], [0.861, 9.131, 9.909], [10.276, 5.435, 11.17], [2.756, 3.814, 5.439], [6.211, 10.37, 6.043], [6.608, 2.052, 10.478], [10.495, 1.789, 7.678], [9.468, 9.701, 8.197], [2.093, 6.323, 6.034], [4.251, 1.66, 5.904], [2.789, 7.917, 11.056], [1.374, 1.986, 9.998], [4.237, 9.33, 9.601], [6.706, 8.83, 6.363], [8.045, 3.649, 6.059], [5.155, 1.18, 15.272], [7.456, 9.152, 15.389], [3.29, 5.213, 6.021], [6.472, 8.755, 10.331], [0.802, 4.266, 11.648], [4.876, 6.694, 9.238], [2.648, 1.656, 10.955], [5.434, 4.01, 9.229], [7.944, 1.205, 12.575], [9.396, 5.834, 12.452], [1.117, 7.121, 7.072], [7.506, 2.579, 11.685], [1.428, 1.684, 5.478], [7.371, 4.934, 5.231], [9.78, 4.975, 8.324], [1.691, 3.777, 12.904], [6.162, 5.963, 5.72], [6.855, 2.518, 6.082], [9.676, 9.382, 6.626], [8.59, 4.231, 7.499], [10.389, 1.69, 6.046], [5.418, 8.247, 9.23], [3.717, 4.89, 7.551], [0.492, 8.458, 6.381], [3.672, 9.272, 11.131], [9.326, 5.099, 9.866], [5.406, 2.408, 9.467], [7.61, 7.992, 11.159], [3.7, 8.872, 22.644], [3.92, 9.146, 17.146], [0.285, 0.044, 18.933], [0.756, 3.382, 14.204], [1.951, 2.471, 22.213], [1.952, 7.72, 22.211], [10.616, 3.741, 16.0], [7.203, 6.431, 22.58], [2.158, 8.403, 14.179], [3.7, 5.056, 21.113], [5.452, 7.719, 22.212], [2.031, 10.026, 17.042], [9.021, 4.638, 17.167], [7.04, 0.146, 18.979], [7.205, 5.604, 18.961], [0.205, 10.306, 21.113], [8.811, 2.439, 15.76], [0.216, 5.088, 19.065], [0.199, 3.622, 22.637], [5.45, 9.186, 20.824], [2.095, 1.138, 18.395], [5.369, 1.54, 18.562], [5.326, 6.267, 18.391], [7.45, 5.62, 12.98], [7.032, 3.998, 16.203], [6.742, 2.863, 18.049], [0.202, 6.432, 22.58], [3.703, 1.182, 22.586], [1.952, 3.935, 20.822], [6.019, 8.816, 13.816], [7.207, 9.363, 17.368], [8.954, 9.19, 20.82], [1.954, 1.209, 20.632], [8.955, 6.461, 20.626], [8.951, 2.469, 22.206], [0.202, 8.873, 22.638], [10.505, 9.315, 17.292], [7.199, 3.62, 22.633], [5.448, 1.207, 20.626], [7.203, 1.18, 22.577], [9.109, 6.212, 18.458], [1.905, 5.997, 18.264], [5.451, 6.458, 20.628], [4.599, 8.686, 15.379], [5.45, 2.47, 22.207], [8.951, 3.938, 20.818], [8.957, 1.21, 20.624], [0.201, 5.055, 21.111], [1.954, 6.457, 20.628], [7.202, 10.304, 21.111], [0.509, 7.461, 17.985], [3.702, 3.623, 22.639], [4.607, 9.204, 12.428], [7.201, 5.055, 21.111], [3.702, 10.305, 21.117], [0.794, 2.36, 17.307], [10.418, 0.769, 13.02], [5.615, 5.4, 16.651], [3.695, 5.251, 19.013], [3.332, 7.258, 17.423], [1.954, 9.184, 20.82], [8.953, 7.722, 22.208], [8.85, 0.084, 17.051], [3.701, 6.43, 22.583], [0.202, 1.181, 22.583], [5.449, 3.936, 20.817], [1.522, 5.108, 16.533], [7.202, 8.871, 22.637], [5.452, 0.37, 16.805], [7.684, 8.646, 12.658], [5.889, 6.777, 13.797], [7.919, 4.998, 14.829], [5.647, 8.235, 18.028], [7.126, 6.477, 11.207], [6.122, 0.426, 14.237], [3.616, 2.381, 18.282], [8.638, 8.054, 17.759], [3.67, 6.314, 14.819], [1.936, 10.272, 14.044], [8.995, 2.084, 18.418], [2.804, 4.808, 13.353], [3.783, -0.116, 18.94], [8.663, 0.453, 14.739]]}, "run_times": ["melt and quench of 2 cells with the learned potential PET-MAD, 64 runs (155 atoms): 1,849 to 4,348 s each on 4 vCPUs (AMD EPYC, Intel Xeon).", "r²SCAN relaxation, 128 runs (155 atoms): 403 to 8,822 s each on 16 vCPUs (AMD EPYC, Intel Xeon).", "HSE06 single point, 4 runs (155 atoms): 722 to 1,228 s each on 16 vCPUs (AMD EPYC, Intel Xeon)."]}